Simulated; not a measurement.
{"formula": "PbPdSi(P2O7)2", "space_group": "P2_1/m", "property": "refractive index and optical absorption", "method": {"name": "r²SCAN by independent particles, moved to HSE06's gap, without excitons, local fields, phonons or spin–orbit coupling", "program": "dft", "known_error": "In our tests on 54 crystals with direct gaps over 1.2 eV, it missed the refractive index measured below the gap by 3% on average, while Abbe numbers were about a quarter too high, and absorption near the edge was often only half the measured."}, "notes": ["If p, d or f levels of Pb form a band edge, spin–orbit coupling mixes them, which can brighten a weak or forbidden transition, though not one that parity forbids, and can shrink the spread between polarisations.", "If this gap lies between the filled and the empty d levels of Pd, excitations within that shell can absorb light far below it.", "The onsets share the error of HSE06's gap. We have no test on such crystals, and in our tests on nine compounds of Pd, Pt or Ir without moments, none an oxide, fluoride or chloride, HSE06 missed the measured gap by 0.3 eV on average, either way.", "Coordinates of k are in the reciprocal axes of the conventional cell.", "The remaining notes are on the crystal's structure and ground state.", "In our tests on compounds of Rh, Ir, Pd, Pt or Au with oxygen or a halogen, the gap in r²SCAN was typically 30 to 50% narrower than HSE06's, which may itself be too wide."], "caution": "Some of these results are doubtful; see the notes after them.", "structure": {"cell": {"a": 4.613, "b": 17.258, "c": 6.457, "beta": 102.1}, "sites": [["Pb", "2e", 0.1152, 0.25, 0.8623], ["Pd", "2e", 0.6236, 0.25, 0.3571], ["Si", "2a", 0, 0, 0], ["P", "4f", 0.1203, 0.1232, 0.3518], ["P", "4f", 0.432, 0.0861, 0.7774], ["O", "4f", 0.0655, 0.5683, 0.8059], ["O", "4f", 0.0677, 0.6702, 0.5247], ["O", "4f", 0.1578, 0.074, 0.872], ["O", "4f", 0.314, 0.1716, 0.236], ["O", "4f", 0.3271, 0.0718, 0.5268], ["O", "4f", 0.3442, 0.522, 0.159], ["O", "4f", 0.4652, 0.6685, 0.1859]], "relaxed_in": "r²SCAN", "starting_structure": "a calculated one from the Materials Project"}, "values": {"refractive_index_at_long_wavelengths": 1.76, "electronic_permittivity": 3.09, "refractive_index_at_589_nm": 1.78, "refractive_index_at_589_nm_by_polarisation": {"at 11° from c": 1.72, "along b": 1.81, "at 23° from a": 1.81}, "birefringence_at_long_wavelengths": 0.078, "birefringence_at_589_nm": 0.087, "abbe_number": 48, "onset_of_direct_absorption_at_1_per_μm_eV": 5.24, "onset_above_band_gap_eV": 1.22, "onset_of_direct_absorption_at_10_per_μm_eV": 5.65, "direct_absorption_at_589_nm_per_μm": 0, "efficiency_of_an_ideal_solar_cell_0.5_μm_thick_by_direct_absorption_percent": 0.0}, "ground_state": {"method": "r²SCAN", "program": "dft", "energy_above_hull_meV_per_atom": 0, "magnetic_order": "none"}, "notes_on_the_results": {"notes": ["Every transition is moved up by 1.74 eV, which makes the least direct gap 4.21 eV, as in HSE06. The band gap in HSE06 is 4.01 eV, and without phonons nothing is absorbed between the two.", "The transition across r²SCAN's least direct gap, at the zone-boundary point k = (0.5, 0, −0.5), is forbidden or nearly so: its Kane energy 2|p|²/m is under 0.01 eV. The first transition at that point whose mean Kane energy is 1 eV or more lies 2.72 eV higher.", "Direct absorption that is under 1 per μm, but can still matter in a thick piece, begins at the least direct gap of 4.21 eV.", "Some polarisation reaches 1 per μm at 4.52 eV, but from 4.62 to 5.20 eV none does, and only at 6.48 eV do they all. The first polarisation lies along b and the last at 11° from c, 90° apart. In between, the strongest absorption falls back to 0.00 per μm, at 5.08 eV.", "Up to 11 eV, the mean ε₂, smoothed by 0.1 eV, has peaks of 1.4 at 6.2 eV, 2.1 at 7.0 eV, 2.5 at 8.7 eV and 2.4 at 9.8 eV.", "A weaker band lies below the main absorption, and the onset at 1 per μm may be either's."]}, "run_times": {"this_property": ["HSE06 single point with band energies (42 atoms, 20 k-points, bands at 7 k-points): 38 s on 32 vCPUs (AMD EPYC).", "r²SCAN single point with independent-particle optics (42 atoms, 30 k-points, 264 bands, k·p interpolation between the k-points): 42 s on 16 vCPUs (AMD EPYC).", "r²SCAN single point with independent-particle optics (42 atoms, 30 k-points, 1 k-point for the optics, 67 empty bands): 29 s on 16 vCPUs (AMD EPYC).", "Together these used 39 vCPU-minutes."]}}